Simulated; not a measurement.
{"formula": "CrBO3", "space_group": "R-3c", "property": "magnetic ordering temperature, exchange couplings and magnons", "method": {"name": "r²SCAN+U (U = 1 eV on Cr) fit to collinear orders' energies, with a classical Monte Carlo", "program": "The DFT code and UppASD 6.0.2", "known_error": "On oxides and fluorides with a U it was mostly too low, and came within a quarter of the measured ordering temperature for 7 of 9 in our first test but only 1 of 11 in a second, where it gave 0.1 to 2 times the measured one, and it was far too high for a ferromagnetic iodide."}, "notes": ["These values belong to the calculated collinear order, which may well not be the real one, and another order would have others.", "The couplings are from the energies of collinear orders, with the relaxed crystal held. 12 runs were made, in cells of up to 20 atoms. The k-meshes have 50 to 100 points.", "The Curie–Weiss temperature is much rougher than an ordering temperature, and can have the wrong sign where couplings compete.", "A coupling's neighbours are the number of such pairs that an atom of its first site has, on average.", "With the same couplings, quantum spins S would have mean-field and Curie–Weiss temperatures (S + 1)/S times as large as these classical ones.", "With a U the couplings and magnons may still be too strong. Classical spins order too low, which can hide that in the temperature.", "The remaining notes are on the crystal's structure and ground state.", "In our tests on oxides, the gap in r²SCAN with a U missed measured ones by 0.5 eV on average, and was about as often too wide as too narrow.", "r²SCAN+U can choose the wrong magnetic order, or give one to a crystal that really has none."], "caution": "The crystal's structure or ground state is in some doubt; see the notes after the results.", "structure": {"cell": {"a": 4.585, "c": 14.306}, "sites": [["Cr", "6b", 0, 0, 0], ["B", "6a", 0, 0, 0.25], ["O", "18e", 0.3, 0, 0.25]], "relaxed_in": "r²SCAN+U (U = 1 eV on Cr)", "starting_structure": "a measured one from the Crystallography Open Database"}, "values": {"curie_temperature_K": 6.9, "mean_field_temperature_K": 9.8, "curie_weiss_temperature_K": 9.8, "model_keeps_the_order": true, "magnon_bandwidth_meV": 3.8, "spin_wave_stiffness_meV_Å2": 8.2, "exchange_stiffness_pJ_per_m": 0.23, "mean_spins_with_what_they_induce_μB": {"Cr": 3.0}, "chief_couplings": [{"pair": "Cr–Cr", "distance_Å": 3.56, "neighbours": 6, "J_meV": 0.02}, {"pair": "Cr–Cr", "distance_Å": 4.58, "neighbours": 6, "J_meV": -0.03}, {"pair": "Cr–Cr", "distance_Å": 5.45, "neighbours": 6, "J_meV": 0.01}, {"pair": "Cr–Cr", "distance_Å": 5.81, "neighbours": 6, "J_meV": 0.46}, {"pair": "Cr–Cr", "distance_Å": 7.13, "neighbours": 6, "J_meV": -0.03}]}, "measured": ["The measured magnetic order is antiferromagnetic, at low temperature (quoted by Kuzmin et al., Materials, 2023).", "The measured Néel temperature is 15 K (quoted by Kuzmin et al., Materials, 2023).", "A real order can be non-collinear, or repeat over a longer distance than any of the few arrangements that are calculated."], "ground_state": {"method": "r²SCAN+U", "program": "dft", "energy_above_hull_meV_per_atom": 0, "magnetic_order": "ferromagnetic", "kind_of_order_is_decided_in_this_method": false}, "notes_on_the_results": {"notes": ["They are fitted to E = −Σ J e·e over pairs of unit vectors, so a positive J favours parallel spins. There are 5 couplings, out to 7.1 Å, which take in those of longer bonds. The fit misses the energies by 0.01 meV per spin, where those energies span 2.9 meV per spin.", "All of one atom's couplings add up to: Cr +2.54 meV.", "In the model this order is stable against every small turn, so no spiral, canting or other order lies lower.", "The magnons are from linear spin-wave theory without anisotropy. Their stiffness is the geometric mean of three principal values that run from 4.3 to 11 meV Å².", "The remaining notes are on the crystal's structure and ground state.", "The magnetic order is undecided, since the lowest states are too close to rank with confidence.", "The gap depends on the order: in r²SCAN+U and on the same k-points, another state, with opposed spins and no net moment, has a gap that is 0.26 eV wider."]}, "run_times": {"this_property": ["r²SCAN+U single point, 10 runs (spin-polarised): from 16 s (10 atoms, 100 k-points) to 40 s (20 atoms, 60 k-points) on 4 vCPUs (Intel Xeon), summing to 4.8 min.", "r²SCAN+U single point, 2 runs (20 atoms, spin-polarised): 13 s (60 k-points) and 22 s (64 k-points) on 16 vCPUs.", "UppASD, classical Heisenberg Monte Carlo temperature scan with the model's ground state and spin waves (2 spins and 30 couplings per cell, supercells of some thousands of spins): 19 s on 16 vCPUs (AMD EPYC).", "Together these used 33 vCPU-minutes."]}}